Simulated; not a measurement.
{"formula": "Sr2Fe2O5", "space_group": "Pbam", "property": "orbital make-up of the electronic states", "method": {"name": "r²SCAN+U (U = 2.5 eV on Fe), with Löwdin's projections of the states", "program": "our DFT code", "known_error": "In our tests on eleven compounds of Cr to Ni, VASP's U, which acts on other orbitals than our DFT code's, gave the d states 1 to 9 points more of the valence edge, in one made the lowest empty state another band's, and moved the d states' centre up by up to 0.4 eV and the anion's p down by up to 0.6 in the five where those were compared, while another choice of orbitals often changes a share by 10 to 60% of itself."}, "notes": ["Our DFT code projects the states on free atoms' orbitals, made orthogonal by Löwdin's method, and our own script averages over energy, so counts and shares are approximate.", "A shell's centre is the mean energy of the middle 80% of its filled states, over all its element's atoms, and its marks are the means around their 10% and 90% points. Its count includes its share of the bonds, so a formally empty shell has one too.", "What a shell has below the lowest energy that is counted, as in the 2s bands of N, O and F, is left out, so its count can be short.", "Energies are from the valence-band top, and states are counted down to −12 eV. A shell may have gaps between its marks, so its centre is a mean and needn't be a level. Weight in a distant band can pull a mark far out, and the centre too.", "The U lowers the filled states of the shell that it acts on and raises the empty ones, so these figures depend on its size.", "The shares of the highest filled and the lowest empty state are means over any states that are degenerate with them. Those within 0.3 eV can differ, since a flatter band nearby can outweigh that state.", "The rest of the states lies in shells that aren't named, such as most elements' outer s, or in no orbital, as between the atoms. Most metals' empty p shells aren't projected on, so their neighbours' counts and shares take in part of that weight.", "The empty d shell of Sr is projected on for the shares, and not for the counts.", "The d shell of Sr is wide enough to take in part of the neighbours' states, so its weight in the filled states can be too high.", "The remaining notes are on the crystal's structure and ground state.", "In our tests on oxides, the gap in r²SCAN with a U missed measured ones by 0.5 eV on average, and was about as often too wide as too narrow.", "r²SCAN+U can choose the wrong magnetic order, or give one to a crystal that really has none."], "structure": {"cell": {"a": 5.613, "b": 11.023, "c": 3.774}, "sites": [["Sr", "4g", 0.2212, 0.1281, 0], ["Fe", "4h", 0.25, 0.8697, 0.5], ["O", "2b", 0, 0, 0.5], ["O", "4g", 0.1891, 0.4018, 0], ["O", "4h", 0.0397, 0.7363, 0.5]], "relaxed_in": "r²SCAN+U (U = 2.5 eV on Fe)", "starting_structure": "a guess, made by putting other elements into another crystal's structure, and relaxing or resizing it with learned potentials"}, "values": {"filled_shells": {"Fe 3d": {"electrons_per_atom": 5.7, "centre_eV": -5.11, "lower_mark_eV": -6.3, "upper_mark_eV": -1.3}, "O 2p": {"electrons_per_atom": 5.2, "centre_eV": -2.18, "lower_mark_eV": -5.0, "upper_mark_eV": -0.5}}, "shares_within_0.3_eV_of_the_valence_band_top_percent": {"O 2p": 73, "Fe 3d": 21, "Sr 4d": 2, "the rest": 4}, "shares_within_0.3_eV_of_the_conduction_band_bottom_percent": {"Fe 3d": 77, "O 2p": 12, "Sr 4d": 5, "the rest": 6}, "shares_of_the_highest_filled_state_percent": {"O 2p": 78, "Fe 3d": 18, "Sr 4d": 1, "the rest": 4}, "shares_of_the_lowest_empty_state_percent": {"Fe 3d": 65, "O 2p": 16, "Sr 4d": 11, "the rest": 8}}, "ground_state": {"method": "r²SCAN+U", "program": "our DFT code", "energy_above_hull_meV_per_atom": 9, "magnetic_order": "antiferromagnetic"}, "notes_on_the_results": {"notes": ["The remaining notes are on the crystal's structure and ground state.", "The crystal lies 9 meV per atom above another structure of this formula, one from the Materials Project in space group Pbcm."]}, "run_times": {"this_property": ["Our DFT code, r²SCAN+U single point with density of states, 2 runs (36 atoms, 60 k-points, 400-point k-mesh for the density of states, spin-polarised): 2.4 to 3.2 min each on 16 vCPUs (Intel Xeon).", "Of these, the runs added for the analysis of the shells (methods run: r²SCAN+U) used 51 vCPU-minutes.", "Of these, the runs added for the analysis of the band edges (methods run: r²SCAN+U) used 38 vCPU-minutes.", "A calculation may also rest on runs that weren't added for it."]}}